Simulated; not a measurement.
{"formula": "LaPO4", "space_group": "P2_1/c", "property": "an insulator's optical gap, which is its quasiparticle gap less the exciton's binding", "method": {"name": "G₀W₀ with the Bethe–Salpeter equation, starting from the crystal as relaxed in r²SCAN", "program": "dft", "as_run": ["Optical gap by G₀W₀ and the Bethe–Salpeter equation, in the DFT code, from r²SCAN's states on its structure from r²SCAN. Spin–orbit coupling, phonons and the ions' screening are left out."], "by_quantity": ["optical gap: G₀W₀ and the Bethe–Salpeter equation, for the lowest exciton, which may be dark or indirect"], "in_general": "The lowest singlet exciton's binding energy is taken off G₀W₀'s gap from r²SCAN, which copper can make 1 eV too low. Spin–orbit coupling, phonons and the ions' screening are left out. The result missed 45 measured optical gaps above 3 eV by 0.4 eV on average, against HSE06's 0.8. It was 0.3 eV too high in d⁰ and f⁰ oxides under 5 eV, probably partly because our basis is incomplete, and averaged 0.3 too low above 5 eV. The DFT code calculates the quasiparticle levels and solves the equation. Our own scripts extrapolate both in k-points and basis, subtract the binding from the gap, and use the Wannier–Mott formula for an exciton that is too wide.", "caveats": ["r²SCAN puts the empty f levels of La among the d levels and mixes the two, which GW on fixed orbitals can't undo. Where those states form the conduction bottom, the gap can come out too wide. In our tests on eleven such crystals, a start from HSE06 gave from 0.7 eV less to 0.5 more than one from r²SCAN, and 0.2 less in the median, where in other wide gaps it gives 0.2 to 0.5 more.", "No parameter was fitted to measurement, but r²SCAN is G₀W₀'s usual start here because it came nearest to measured gaps in tests, which may have included this crystal."]}, "notes": ["Optical gap by G₀W₀ and the Bethe–Salpeter equation, in the DFT code, from r²SCAN's states on its structure from r²SCAN. Spin–orbit coupling, phonons and the ions' screening are left out.", "r²SCAN puts the empty f levels of La among the d levels and mixes the two, which GW on fixed orbitals can't undo. Where those states form the conduction bottom, the gap can come out too wide. In our tests on eleven such crystals, a start from HSE06 gave from 0.7 eV less to 0.5 more than one from r²SCAN, and 0.2 less in the median, where in other wide gaps it gives 0.2 to 0.5 more."], "values": {"optical_gap_by_G₀W₀_and_the_Bethe–Salpeter_equation_in_eV": 8.39, "energy_of_the_lowest_direct_exciton_by_G₀W₀_and_the_Bethe–Salpeter_equation_in_eV": 8.51, "excess_of_the_least_direct_gap_over_the_band_gap_by_G₀W₀_before_the_exciton_in_eV": 0.12, "binding_energy_of_the_exciton_that_the_optical_gap_counts_in_eV": 0.69, "band_gap_by_G₀W₀_before_the_exciton_in_eV": 9.08, "is_found_to_have_a_dark_or_weak_lowest_exciton_with_no_bright_line_within_0.4_eV_(counted_as_no_if_its_brightness_isn't_calculated)": false}, "structure": {"cell": {"a": 6.511, "b": 7.098, "c": 8.299, "beta": 126.42}, "sites": [["La", "4e", 0.1818, 0.16, 0.2826], ["P", "4e", 0.3078, 0.6637, 0.1953], ["O", "4e", 0.1172, 0.6694, 0.6194], ["O", "4e", 0.1959, 0.5078, 0.2507], ["O", "4e", 0.3292, 0.6074, 0.0264], ["O", "4e", 0.4187, 0.215, 0.1291]], "relaxed_in": "r²SCAN", "starting_structure": "a measured one from the Crystallography Open Database"}, "notes_on_the_results": {"notes": ["Band gap by G₀W₀: 9.08 eV, indirect, from the zone-boundary point k = (0.5, 0, 0) to Γ. The least direct gap is 9.20 eV, at Γ. In r²SCAN the conduction-band bottom lies elsewhere, at a point near k = (0.32, 0, −0.37). G₀W₀ puts the band there 0.41 eV above its own bottom. Here k is in the reciprocal axes of the conventional cell.", "G₀W₀ changes the order of r²SCAN's bands near the gap, so the lowest exciton isn't the one that r²SCAN's bands give, which is bound by 1.23 eV. On G₀W₀'s own levels, with an electronic permittivity of 3.12 in the random-phase approximation, the equation binds the lowest one by 0.69 eV below the least direct gap. That is from one coarse k-mesh, which tends to bind too strongly, and the exciton's brightness isn't known.", "Optical gap: 8.39 eV, with a numerical error of about 0.22 eV. The binding energy is taken off the band gap, which lies a little under the least direct one."], "on_the_method": {"caveats": ["On G₀W₀'s own levels, with an electronic permittivity of 3.12 in the random-phase approximation, the equation binds the lowest one by 0.69 eV below the least direct gap. That is from one coarse k-mesh, which tends to bind too strongly, and the exciton's brightness isn't known."], "uncertainty_of_the_calculation": {"optical gap": "0.22 eV"}}}, "run_times": {"this_calculation": ["G₀W₀@r²SCAN quasiparticle energies with their ground state, 4 runs (24 atoms): from 75 s (2 k-points, 781 bands, 100 eV screening cutoff) to 14 min (8 k-points, 781 bands, 100 eV screening cutoff) on 4 vCPUs (Intel Xeon), summing to 27 min.", "G₀W₀@r²SCAN quasiparticle energies with their ground state, 2 runs (24 atoms): 12 min (20 k-points, 781 bands, 100 eV screening cutoff) and 26 min (2 k-points, 3,018 bands, 260 eV screening cutoff) on 16 vCPUs (Intel Xeon).", "r²SCAN single point with band energies (24 atoms, 36 k-points, bands at 8 k-points): 21 s on 4 vCPUs (Intel Xeon).", "r²SCAN single point with band energies, 3 runs (24 atoms, 126 k-points): from 13 s (bands at 15 k-points) to 37 s (bands at 53 k-points) on 16 vCPUs, summing to 74 s.", "r²SCAN DFPT permittivity and Born charges with their ground state (24 atoms, 36 k-points): 88 s on 16 vCPUs (Intel Xeon).", "BSE@r²SCAN singlet and triplet excitons with their ground state and RPA screening, 4 runs (24 atoms, 18 valence and 12 conduction bands, 248 empty bands in the screening, 50 eV screening cutoff): from 96 s (24 k-points) to 21 min (72 k-points) on 16 vCPUs, summing to 29 min.", "BSE@r²SCAN singlet and triplet excitons with their ground state and RPA screening (24 atoms, 24 k-points, 30 valence and 44 conduction bands, 809 empty bands in the screening, 110 eV screening cutoff): 4.6 min on 32 vCPUs (Intel Xeon).", "BSE@G₀W₀@r²SCAN singlet exciton with its quasiparticle energies and ground state, 2 runs (24 atoms, 36 k-points, 701 empty bands in the screening, 100 eV screening cutoff): 18 min (18 valence and 12 conduction bands) and 41 min (13 valence and 32 conduction bands) on 16 vCPUs.", "Together these used 38 vCPU-hours."]}}